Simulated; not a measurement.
{"material": "amorphous Ta₀.₆Si₀.₄O₂.₃ on In₂AsP", "family": "amorphous insulators on silicon, germanium and other cubic channels", "design": {"channel": "In2AsP", "host": "Ta", "guest": "Si", "share": 0.4, "nitrogen": 0}, "what": "one cell of amorphous Ta₀.₆Si₀.₄O₂.₃", "formula": "Ta18O69Si12", "method": "Quenched from the melt with the learned potential PET-MAD, which also gave the vibrations, and relaxed with its cell in r²SCAN (our DFT code). The gap with vibrations is from one snapshot, so its difference from the gap at rest is noisy. A gap is at Γ. It passes over one filled level for every 20 anions, and up to as many empty ones that are spread over fewer than ten atoms. The optical permittivity is from r²SCAN in VASP.", "check_against_measurements": {"summary": "This method failed its check, against internal photoemission from one group on 12 channels and photoemission from seven groups on silicon. Between channels, a change in the insulator's conduction edge over the channel's valence edge was 0.68 eV off (root mean square), where 0.5 was allowed and predicting no change gives 0.70. A change of insulator was 0.69 eV off for electrons, against 0.64, and 0.87 for holes, against 0.92. Without silica, both were about twice as far off as predicting no change. Against internal photoemission, the conduction edges of insulators other than silica lay 0.5 eV too low on silicon, on average, and 0.5 eV too high on germanium. Barriers for holes were 0.7 eV too high on average, and Al₂O₃'s and HfO₂'s on silicon 0.9 to 2.3 eV too high. Nine of the alloy channels weren't compared, SiGe among them. The channel's gap, which the barrier for electrons subtracts, is unchecked, as are the density, the permittivity and the bonds.", "properties": {}}, "caveats": ["By our own rule, a cell is partly crystallised if its cations' strongest Bragg peak is over half a perfect crystal's. Glassy ones have 0.15 to 0.4 of it, and some lie between.", "The hybrid's gaps of these glasses can miss those of real films by about 2 eV either way. Silica's is 9.9 eV against a measured 8.9 (Afanas'ev and Stesmans, 2000)."], "quench_ps": 13.8, "partly_crystallised": false, "density_g_cm3": 4.966, "optical_permittivity_zz": 3.155, "gap_ev": {"r2scan": 4.362, "hse06": 5.41, "dielectric_dependent_pbe0": 6.826, "dielectric_dependent_pbe0_with_vibrations": 6.412}, "cations": {"Si": {"anions_around": 4.0, "median_bond_angstrom": 1.621}, "Ta": {"anions_around": 5.222, "median_bond_angstrom": 1.917}}, "largest_force_left_ev_angstrom": 0.023, "structure_from_learned_potential": {"lattice_angstrom": [[11.56, 0.0, 0.0], [0.0, 11.56, 0.0], [0.0, 0.0, 11.56]], "sites_fractional": [["Si", 0.153, 0.0618, 0.6003], ["Si", 0.5407, 0.786, 0.181], ["Si", 0.7649, 0.3788, 0.918], ["Ta", 0.4533, 0.5701, 0.7013], ["Ta", 0.0542, 0.6436, 0.2449], ["O", 0.3871, 0.5194, 0.3373], ["O", 0.2999, 0.9146, 0.1013], ["Ta", 0.7936, 0.1137, 0.2323], ["O", 0.8316, 0.5631, 0.6139], ["O", 0.2751, 0.996, 0.5928], ["O", 0.0412, 0.0572, 0.0684], ["O", 0.7253, 0.7725, 0.5926], ["O", 0.6099, 0.5334, 0.0748], ["Si", 0.4199, 0.9772, 0.0657], ["O", 0.3975, 0.1609, 0.753], ["O", 0.0387, 0.7487, 0.7032], ["O", 0.8172, 0.2309, 0.6758], ["O", 0.9787, 0.3831, 0.5427], ["O", 0.8259, 0.4226, 0.7963], ["O", 0.6157, 0.1051, 0.8143], ["O", 0.4543, 0.1023, 0.4008], ["O", 0.0743, 0.775, 0.1229], ["Si", 0.7406, 0.6556, 0.6707], ["O", 0.8851, 0.0006, 0.3045], ["Ta", 0.0793, 0.8803, 0.7992], ["O", 0.7854, 0.9799, 0.6883], ["Ta", 0.9285, 0.1589, 0.0156], ["Ta", 0.8435, 0.3993, 0.6339], ["O", 0.4317, 0.0407, 0.9433], ["O", 0.2216, 0.626, 0.231], ["O", 0.0103, 0.2977, 0.9693], ["O", 0.2878, 0.355, 0.7474], ["O", 0.4644, 0.9485, 0.7433], ["O", 0.9514, 0.8254, 0.891], ["O", 0.0423, 0.7701, 0.3573], ["Ta", 0.4697, 0.1975, 0.2622], ["Ta", 0.1769, 0.6825, 0.6421], ["O", 0.0909, 0.5718, 0.562], ["O", 0.9816, 0.5943, 0.889], ["O", 0.5447, 0.869, 0.294], ["Ta", 0.3628, 0.3904, 0.4379], ["O", 0.6257, 0.3811, 0.917], ["O", 0.6312, 0.0968, 0.2757], ["O", 0.1873, 0.4588, 0.9198], ["Ta", 0.778, 0.1152, 0.7817], ["Ta", 0.6908, 0.3745, 0.3756], ["Ta", 0.5055, 0.4113, 0.0337], ["O", 0.7941, 0.6967, 0.7905], ["Ta", 0.5585, 0.979, 0.406], ["O", 0.8326, 0.4536, 0.0183], ["O", 0.6658, 0.726, 0.1819], ["Si", 0.0768, 0.4647, 0.4762], ["O", 0.8931, 0.6349, 0.2143], ["O", 0.9071, 0.8902, 0.5114], ["O", 0.7012, 0.9758, 0.4837], ["O", 0.4327, 0.4918, 0.562], ["O", 0.778, 0.2486, 0.3467], ["Ta", 0.3693, 0.8678, 0.6361], ["Ta", 0.1364, 0.9196, 0.101], ["O", 0.1865, 0.1908, 0.6405], ["O", 0.7144, 0.3922, 0.5353], ["O", 0.4241, 0.5037, 0.8564], ["O", 0.8096, 0.6869, 0.0065], ["O", 0.6204, 0.5839, 0.6935], ["O", 0.2666, 0.762, 0.5362], ["Si", 0.7828, 0.8997, 0.572], ["O", 0.1166, 0.9656, 0.2604], ["Ta", 0.0319, 0.4632, 0.9756], ["O", 0.5435, 0.2997, 0.1459], ["O", 0.7253, 0.4901, 0.2735], ["O", 0.8942, 0.2272, 0.1656], ["O", 0.2336, 0.8243, 0.7473], ["O", 0.9052, 0.0675, 0.87], ["O", 0.435, 0.6992, 0.1969], ["O", 0.4243, 0.084, 0.1582], ["O", 0.0378, 0.5164, 0.3544], ["O", 0.0862, 0.0423, 0.4791], ["O", 0.3397, 0.2825, 0.3048], ["Ta", 0.7538, 0.5972, 0.1303], ["Si", 0.3113, 0.4117, 0.8725], ["Si", 0.3151, 0.2402, 0.6732], ["O", 0.2027, 0.4027, 0.465], ["O", 0.5195, 0.8785, 0.0768], ["O", 0.7924, 0.2392, 0.9192], ["O", 0.5367, 0.3285, 0.3773], ["O", 0.0682, 0.0078, 0.6996], ["O", 0.4755, 0.893, 0.5123], ["O", 0.4488, 0.728, 0.6872], ["Si", 0.8876, 0.7012, 0.8924], ["Si", 0.3546, 0.5861, 0.2173], ["O", 0.7903, 0.0628, 0.0811], ["Si", 0.4792, 0.0666, 0.8148], ["O", 0.3768, 0.3257, 0.9614], ["Ta", 0.0117, 0.9299, 0.3835], ["O", 0.2783, 0.5864, 0.7181], ["O", 0.0568, 0.5154, 0.1179], ["O", 0.3841, 0.4979, 0.1124], ["O", 0.3796, 0.2717, 0.5543], ["O", 0.1541, 0.9266, 0.9329]]}, "structure_after_r2scan": {"lattice_angstrom": [[11.336, -0.117, 0.254], [-0.117, 11.646, 0.256], [0.254, 0.256, 11.914]], "sites_fractional": [["Si", 0.1591, 0.053, 0.5968], ["Si", 0.5293, 0.8021, 0.1947], ["Si", 0.7646, 0.3695, 0.9122], ["Ta", 0.4485, 0.5672, 0.6859], ["Ta", 0.0495, 0.645, 0.239], ["O", 0.3975, 0.5167, 0.3252], ["O", 0.3008, 0.9297, 0.0814], ["Ta", 0.8011, 0.115, 0.2345], ["O", 0.8363, 0.5671, 0.6108], ["O", 0.2865, 0.9974, 0.6093], ["O", 0.0359, 0.0524, 0.0577], ["O", 0.7349, 0.7766, 0.6034], ["O", 0.6113, 0.5296, 0.0892], ["Si", 0.4247, 0.9993, 0.0727], ["O", 0.3973, 0.1565, 0.7515], ["O", 0.0323, 0.7432, 0.7001], ["O", 0.832, 0.2332, 0.6741], ["O", 0.9894, 0.3965, 0.5497], ["O", 0.8115, 0.4203, 0.7875], ["O", 0.6197, 0.1035, 0.7978], ["O", 0.449, 0.092, 0.4119], ["O", 0.0766, 0.7751, 0.1194], ["Si", 0.7436, 0.6532, 0.6713], ["O", 0.8999, 0.0106, 0.3074], ["Ta", 0.0725, 0.8694, 0.7956], ["O", 0.7955, 0.9852, 0.6752], ["Ta", 0.9242, 0.1562, 0.0073], ["Ta", 0.8447, 0.4036, 0.6319], ["O", 0.4515, 0.0673, 0.9542], ["O", 0.2183, 0.6189, 0.2317], ["O", 0.0178, 0.2893, 0.964], ["O", 0.272, 0.3337, 0.7655], ["O", 0.4525, 0.9434, 0.7751], ["O", 0.9367, 0.8134, 0.8842], ["O", 0.0426, 0.7709, 0.3444], ["Ta", 0.4627, 0.1935, 0.2792], ["Ta", 0.1747, 0.687, 0.6315], ["O", 0.0939, 0.5989, 0.5311], ["O", 0.9815, 0.5883, 0.8879], ["O", 0.5215, 0.8618, 0.3155], ["Ta", 0.3679, 0.3963, 0.4399], ["O", 0.624, 0.3819, 0.9317], ["O", 0.6316, 0.0942, 0.2857], ["O", 0.1867, 0.459, 0.9223], ["Ta", 0.7871, 0.111, 0.7728], ["Ta", 0.6942, 0.3732, 0.3783], ["Ta", 0.5041, 0.4069, 0.0486], ["O", 0.7841, 0.6743, 0.7958], ["Ta", 0.5615, 0.9751, 0.4124], ["O", 0.8449, 0.4305, 0.0026], ["O", 0.6582, 0.7446, 0.1902], ["Si", 0.0782, 0.4812, 0.4685], ["O", 0.8849, 0.6437, 0.2147], ["O", 0.9192, 0.8898, 0.505], ["O", 0.7122, 0.9703, 0.4751], ["O", 0.4406, 0.5005, 0.544], ["O", 0.781, 0.2533, 0.3363], ["Ta", 0.3754, 0.8695, 0.6579], ["Ta", 0.135, 0.9221, 0.0875], ["O", 0.1826, 0.1815, 0.6393], ["O", 0.7226, 0.389, 0.5309], ["O", 0.417, 0.4946, 0.8308], ["O", 0.8017, 0.67, 0.0081], ["O", 0.6185, 0.5812, 0.6802], ["O", 0.2759, 0.7809, 0.5427], ["Si", 0.7926, 0.9026, 0.5675], ["O", 0.125, 0.9654, 0.2444], ["Ta", 0.0245, 0.4592, 0.9815], ["O", 0.54, 0.2992, 0.1601], ["O", 0.7167, 0.4988, 0.2819], ["O", 0.8992, 0.2262, 0.1546], ["O", 0.2297, 0.8094, 0.7522], ["O", 0.9046, 0.0618, 0.8684], ["O", 0.4282, 0.7064, 0.189], ["O", 0.4148, 0.0928, 0.1706], ["O", 0.0253, 0.5157, 0.35], ["O", 0.1132, 0.029, 0.4722], ["O", 0.3354, 0.279, 0.3216], ["Ta", 0.7377, 0.6142, 0.1474], ["Si", 0.3074, 0.4038, 0.8738], ["Si", 0.3079, 0.2354, 0.6798], ["O", 0.2061, 0.4211, 0.4604], ["O", 0.5239, 0.9043, 0.0988], ["O", 0.789, 0.2307, 0.9105], ["O", 0.5376, 0.3212, 0.3847], ["O", 0.0637, 0.993, 0.6896], ["O", 0.4947, 0.9043, 0.5426], ["O", 0.4478, 0.7248, 0.6939], ["Si", 0.8787, 0.6853, 0.891], ["Si", 0.3545, 0.5857, 0.213], ["O", 0.7868, 0.0606, 0.0923], ["Si", 0.4799, 0.0697, 0.8198], ["O", 0.3778, 0.3327, 0.9696], ["Ta", 0.0273, 0.9301, 0.3758], ["O", 0.2699, 0.5753, 0.6906], ["O", 0.0459, 0.5202, 0.1152], ["O", 0.3813, 0.5033, 0.1091], ["O", 0.3743, 0.2842, 0.5647], ["O", 0.1443, 0.9184, 0.9235]]}, "run_times": ["r²SCAN and HSE06 on the channel's crystal in our DFT code (8 atoms): 118 s on 16 vCPUs (AMD EPYC).", "melt, quench and vibrations of the glass with PET-MAD, 6 runs (99 atoms): 1,942 to 2,043 s each on 4 vCPUs (AMD EPYC).", "r²SCAN relaxation of the glass in our DFT code, 6 runs (99 atoms): 217 to 488 s each on 16 vCPUs (AMD EPYC, Intel Xeon).", "levels of the glass in our DFT code, once with HSE06 and twice with dielectric-dependent PBE0, 6 runs (99 atoms): 219 to 528 s each on 16 vCPUs (AMD EPYC, Intel Xeon).", "melt and quench of the insulator on the channel with PET-MAD, 10 runs (255 atoms): 766 to 1,363 s each on 16 vCPUs (AMD EPYC, Intel Xeon).", "r²SCAN relaxation of the stack in our DFT code, 10 runs (255 atoms): 308 to 618 s each on 16 vCPUs (AMD EPYC, Intel Xeon)."]}